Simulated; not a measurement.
{"formula": "LiInPaCl6", "space_group": "P-31c", "property": "magnetic ground state among collinear orders", "method": {"name": "r²SCAN+rVV10", "program": "dft", "known_error": "On compounds of Ce, Yb and the actinides in our tests, it told rightly whether a magnet has a net moment or is an antiferromagnet in 29 of 41, and gave moments to 30 of 43 that have no magnetic order. Its competing phases and elements may have used any of our builds. Put on one zero, their energies agreed within 0.13 meV per atom in nine of ten, but about one magnetic run in fifty ended in another state."}, "notes": ["The moments are spins alone, and a site's is that within a sphere whose radius is about 0.4 of its atom's shortest bond.", "The values with spin–orbit coupling rest on a further run, with no atom moved and the spins started along c. All the others leave it out.", "Few compounds of Pa have been made, so a missing competing phase is likelier than usual.", "A partly filled 5f shell has several states in r²SCAN, and a calculation can end in one that is up to 0.1 eV per atom above the lowest, with another gap and another ranking of the magnetic orders.", "The moments on protactinium are the spins alone, without the orbital moment, which opposes the spin and is usually as large or larger. The real moments on protactinium, and their order, may be quite different, or they may vanish.", "r²SCAN puts the filled 5f levels of protactinium too high and the empty ones too low, so the real gap may be much wider than r²SCAN's, as it was by 1.5 to 2 eV in our tests of three dioxides.", "With spin–orbit coupling a gap in r²SCAN+rVV10 is usually too narrow, so it needn't be nearer the real one than the gap without."], "caution": "Some of these results are doubtful; see the notes after them.", "values": {"magnetic_order": "ferromagnetic", "kind_of_order_is_decided_in_this_method": false, "net_moment_μB_per_formula_unit": 1.0, "magnetisation_T": 0.044, "site_moments_μB": {"Pa": 0.93}, "with_spin_orbit": {"sizes_of_spin_moments_μB": {"Pa": 0.86}, "net_spin_moment_μB_per_formula_unit": 0.93}, "without_it_on_the_same_k_points": {"sizes_of_spin_moments_μB": {"Pa": 0.93}, "net_spin_moment_μB_per_formula_unit": 1.0}, "list_of_orders": [{"order": "parallel spins", "energy_meV_per_magnetic_atom": 0}, {"order": "spins opposed in none of the Pa–Pa pairs at 6.75 Å and half at 7.80 Å", "energy_meV_per_magnetic_atom": 0.0}, {"order": "spins opposed in none of the Pa–Pa pairs at 6.75 Å and all at 7.80 Å", "energy_meV_per_magnetic_atom": 0.0}, {"order": "spins opposed in 2/3 of the Pa–Pa pairs at 6.75 Å and 1/3 at 7.80 Å", "energy_meV_per_magnetic_atom": 0.1}]}, "structure": {"cell": {"a": 6.752, "c": 13.514}, "sites": [["Li", "2c", "1/3", "2/3", 0.25], ["In", "2b", 0, 0, 0], ["Pa", "2d", "2/3", "1/3", 0.25], ["Cl", "12i", 0.0085, 0.3727, 0.1389]], "relaxed_in": "r²SCAN+rVV10", "starting_structure": "a calculated one from the Alexandria database"}, "ground_state": {"method": "r²SCAN+rVV10", "program": "dft", "energy_above_hull_meV_per_atom": 22}, "notes_on_the_results": {"notes": ["By their coarse meshes of k-points, the list's energies can be several meV off.", "The lowest orders that were compared lie within 1 meV per magnetic atom of each other, so in this method the crystal would order only below about 10 K, if at all, unless other pairs of spins couple more strongly.", "The magnetic order is undecided, since the lowest states are too close to rank with confidence. One of them has opposed spins and no net moment, and the values are for another.", "This is the lowest state found from seven collinear starts. The list's distances and energies, per Pa, are from rougher runs with fewer k-points, on the structure relaxed from parallel spins. The list leaves out further states, from +0.1 up."]}}